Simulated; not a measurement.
{"formula": "La2Pd3AgZn4", "space_group": "P-4m2", "property": "plasma frequency and Fermi velocity", "method": {"name": "r²SCAN", "program": "The DFT code and BoltzTraP2 26.3.1", "known_error": "In our tests on 28 metals, its plasma frequencies missed the measured ones by 13% in the median and were mostly too high, most of all in the magnets Fe and FeSn, at 1.7 and 2.6 times the measured."}, "notes": ["BoltzTraP2 interpolated the bands from 252 irreducible k-points. The sums over the Fermi surface are at 300 K, without spin–orbit coupling. The plasma frequency is Drude's, unscreened. All electrons are taken to have one mean free path λ, which isn't calculated. Correlations that make electrons heavier are left out."], "values": {"plasma_frequency_eV": 4.77, "rms_fermi_velocity_1e5_m_per_s": 5.9, "resistivity_times_mean_free_path_1e-16_ohm_m2": 13.3, "lowest_plasma_frequency_eV": 3.9, "highest_plasma_frequency_eV": 5.15, "resistivity_times_mean_free_path_along_best_axis_1e-16_ohm_m2": 11.2, "resistivity_times_mean_free_path_along_worst_axis_1e-16_ohm_m2": 21.5}, "structure": {"cell": {"a": 4.269, "c": 10.786}, "sites": [["La", "2g", 0, 0.5, 0.2544], ["Pd", "1a", 0, 0, 0], ["Pd", "2g", 0, 0.5, 0.6319], ["Ag", "1b", 0.5, 0.5, 0], ["Zn", "1c", 0.5, 0.5, 0.5], ["Zn", "1d", 0, 0, 0.5], ["Zn", "2g", 0, 0.5, 0.8668]], "relaxed_in": "r²SCAN", "starting_structure": "a calculated one from the Alexandria database"}, "ground_state": {"method": "r²SCAN", "program": "dft", "energy_above_hull_meV_per_atom": 42, "magnetic_order": "none"}, "notes_on_the_results": {"notes": ["The plasma frequency is 5.15 eV in the ab plane and 3.90 along c, with a root mean square of 4.77. On their own k-mesh, these sums have 0.49 states per eV and atom at the Fermi level.", "The resistivity times λ is 11.2 × 10⁻¹⁶ Ω m² in the ab plane and 21.5 along c, with a harmonic mean of 13.3."]}, "run_times": {"this_property": ["r²SCAN single point with band energies (10 atoms, 256 k-points, bands at 50 k-points): 24 s on 4 vCPUs (AMD EPYC).", "r²SCAN single point with band energies, 4 runs (10 atoms, 256 k-points): from 9 s (bands at 112 k-points) to 22 s (bands at 320 k-points) on 16 vCPUs (AMD EPYC), summing to 65 s.", "BoltzTraP2, band interpolation and Boltzmann transport, 3 runs (10 atoms, 10 bands): from 5 s (50 irreducible k-points) to 7 s (252 irreducible k-points) on 4 vCPUs (AMD EPYC), summing to 18 s.", "Together these used 20 vCPU-minutes."]}}